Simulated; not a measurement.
{"material": "amorphous Zn₅₆Ga₂₆Al₁₀In₈ oxide", "family": "amorphous oxide semiconductors", "design": {"base": "Zn", "second": "Al", "second_percent": 10, "third": "Ga", "third_percent": 26, "fourth": "In", "fourth_percent": 8}, "nominal_atomic_percent": {"Al": 4.5, "Ga": 11.71, "In": 3.6, "O": 54.95, "Zn": 25.23}, "method": "One cell of this glass, which learned potentials quenched from the melt and DFT then relaxed. One cell's values scatter about the glass's. Springs kept the hot anions from pairing. So fast a quench leaves more disorder than a real glass has, and the composition may really crystallise or unmix. VASP then calculated the cells in r²SCAN+rVV10 at one k-point, without spin. A cell counts as relaxed if no force is over 0.15 eV/Å. A learned potential proposes how the ions follow a strain or a field, and directions in which it slides are pinned. That can leave one cell's modulus a fifth too high. The moduli are Voigt's averages, an upper bound. Neighbours are counted within 1.32 times the cation's usual distance to its three nearest anions, and their means are over the cations. The mean bond length averages each kind of bond's median. The formation energy is from the elements' crystals and molecules, whose runs had their own cutoff and k-meshes, with no correction. The electrons' responses are plain r²SCAN's. The spectrum is of independent electrons on a finer mesh, with the empty bands raised by HSE06's shift. Tauc's line is fitted where α is 30,000 to 200,000 per cm, and no gap is given where it ends well below the cells' lowest transitions. The index is at 633 nm, from ε∞ in a finite field, with that spectrum's dispersion.", "check_against_measurements": {"summary": "Against measurements on dense films and bulk glasses of oxides and oxynitrides, this method's mean error, and its root-mean-square error in a change, were: density 1% low and 5% (45 cases); Young's modulus 18% low and 21% (29 cases); index 1% high and 3% (34 cases); dielectric constant κ 3% low and 37% (76 cases); Tauc gap 13% low and 23% (31 cases, and 1 with no value). Over amorphous materials of all sorts, they were 1% high and 2% for 50 bond lengths, and 1% high and 13% for 53 coordination numbers. No formation energy or thermal conductivity was compared.", "properties": {"density": {"bar": "met", "least_change_taken_as_resolved": "12%"}, "Young's modulus": {"bar": "missed, with an error in a change of 21% (23% among films), against a bar of 11% and 64% for predicting no change", "least_change_taken_as_resolved": "26%"}, "refractive index": {"bar": "missed, with an error in a change of 4.1% among films, against a bar of 3.5% and 19% for predicting no change", "least_change_taken_as_resolved": "7%"}, "dielectric constant κ": {"bar": "missed, with an error in a change of 37% (45% among films), against a bar of 15% and 90% for predicting no change", "least_change_taken_as_resolved": "57%"}, "mean bond length": {"bar": "missed, with an error in a change of 2.7% among films, against a bar of 2% and 22% for predicting no change", "least_change_taken_as_resolved": "4%"}, "mean coordination number": {"bar": "missed, with an error in a change of 13% (15% among films), against a bar of 10% and 69% for predicting no change", "least_change_taken_as_resolved": "17%"}}}, "atoms_in_the_cell": {"Al": 5, "Ga": 12, "In": 3, "O": 56, "Zn": 26}, "density_g_per_cm3": 5.002, "youngs_modulus_gpa": 95.317, "mean_coordination": 4.283, "mean_bond_length_angstrom": 1.947, "formation_energy_ev_per_atom": -1.869, "bulk_modulus_gpa": 80.745, "shear_modulus_gpa": 36.569, "failures": [], "structure_from_the_learned_potential": {"cubic_cell_side_angstrom": 10.981, "positions_angstrom": {"Al": [[4.917, 4.947, 7.137], [2.271, 8.021, 6.627], [3.599, 1.24, 9.353], [2.341, 0.472, 3.736], [8.752, 0.751, 6.97]], "Ga": [[10.574, 5.121, 8.932], [8.477, 7.642, 8.579], [1.751, 8.507, 3.773], [8.734, 1.117, 1.456], [5.363, 7.922, 7.443], [10.704, 1.454, 3.41], [5.476, 4.058, 4.34], [2.742, 2.248, 1.13], [9.072, 9.242, 0.332], [6.253, 7.96, 10.877], [7.507, 9.215, 5.608], [2.766, 4.802, 9.985]], "In": [[3.402, 9.005, 9.611], [4.628, 10.078, 4.771], [8.065, 5.385, 0.395]], "O": [[2.247, 7.391, 2.38], [8.808, 5.522, 2.265], [0.935, 9.013, 7.221], [4.615, 3.694, 5.946], [6.598, 4.822, 7.71], [2.547, 1.981, 8.18], [8.973, 10.231, 6.045], [0.697, 0.401, 4.59], [4.075, 0.215, 2.895], [7.328, 9.131, 0.907], [1.491, 8.639, 10.295], [9.915, 4.681, 10.568], [10.411, 3.028, 4.357], [2.942, 8.729, 5.148], [5.144, 2.091, 9.47], [6.58, 4.019, 0.034], [1.426, 5.43, 8.91], [4.163, 10.694, 8.718], [3.49, 7.955, 7.878], [4.3, 5.146, 3.266], [5.092, 8.364, 3.411], [4.868, 6.518, 6.34], [9.198, 0.32, 3.144], [10.579, 3.841, 7.606], [1.55, 6.504, 6.082], [9.416, 9.044, 9.453], [1.884, 3.373, 10.915], [6.94, 1.098, 1.394], [8.084, 8.295, 4.046], [1.874, 9.992, 2.621], [10.189, 8.571, 1.588], [6.629, 5.513, 4.623], [5.973, 6.598, 1.142], [4.408, 8.86, 0.454], [7.764, 6.97, 10.113], [10.386, 0.814, 7.703], [8.335, 2.09, 5.979], [3.324, 0.668, 5.243], [3.409, 5.652, 0.497], [4.082, 4.719, 8.673], [3.005, 0.769, 0.025], [7.726, 0.379, 8.344], [6.426, 2.653, 3.751], [10.016, 2.437, 1.779], [4.454, 2.842, 1.451], [1.784, 3.327, 5.928], [9.292, 5.581, 5.376], [5.857, 8.556, 9.138], [10.068, 6.752, 8.164], [6.682, 10.539, 4.263], [5.798, 9.481, 6.475], [0.869, 4.557, 2.539], [9.495, 0.086, 0.169], [0.055, 8.439, 4.53], [1.788, 1.902, 2.751], [7.534, 7.67, 6.99]], "Zn": [[6.764, 9.191, 2.745], [8.146, 6.392, 3.777], [9.484, 0.113, 9.275], [6.029, 10.603, 8.445], [0.17, 3.742, 0.753], [4.235, 7.446, 1.806], [5.904, 3.864, 9.202], [0.746, 2.209, 7.627], [0.038, 10.176, 5.99], [1.406, 3.576, 4.126], [9.512, 3.63, 5.997], [9.874, 4.248, 3.021], [5.072, 4.779, 1.221], [5.41, 1.521, 2.656], [7.596, 5.719, 6.38], [2.498, 5.439, 2.238], [3.459, 10.31, 1.319], [3.349, 2.207, 6.365], [1.06, 8.463, 1.132], [5.029, 6.725, 4.398], [0.266, 8.32, 8.872], [5.98, 2.096, 0.16], [10.679, 6.843, 5.732], [1.651, 4.861, 7.031], [9.709, 9.289, 3.36], [7.63, 1.259, 4.401]]}}, "structure_relaxed_by_dft": {"cubic_cell_side_angstrom": 10.91, "positions_angstrom": {"Al": [[4.799, 5.011, 7.04], [2.365, 7.922, 6.641], [3.606, 1.208, 9.28], [2.346, 0.447, 3.715], [8.711, 0.767, 6.978]], "Ga": [[10.398, 5.133, 8.862], [8.23, 7.739, 8.526], [1.727, 8.417, 3.815], [8.707, 0.993, 1.433], [5.391, 7.882, 7.359], [10.682, 1.386, 3.376], [5.48, 4.036, 4.289], [2.694, 2.201, 1.096], [8.987, 8.984, 0.248], [6.207, 8.005, 10.828], [7.474, 9.179, 5.553], [2.67, 4.829, 9.921]], "In": [[3.123, 9.06, 9.515], [4.616, 10.013, 4.732], [7.955, 5.39, 0.412]], "O": [[2.22, 7.304, 2.411], [8.646, 5.357, 2.29], [1.091, 8.981, 7.289], [4.651, 3.676, 5.914], [6.448, 5.04, 7.738], [2.552, 1.905, 8.106], [8.932, 10.169, 6.066], [0.736, 0.349, 4.598], [4.051, 0.199, 2.848], [7.236, 9.224, 0.887], [1.325, 8.572, 10.276], [9.742, 4.595, 10.471], [10.356, 2.936, 4.353], [2.958, 8.683, 5.157], [5.12, 2.09, 9.368], [6.499, 4.017, 10.881], [1.307, 5.557, 8.925], [4.213, 10.579, 8.705], [3.567, 7.866, 7.942], [4.28, 5.088, 3.2], [5.027, 8.338, 3.297], [4.701, 6.555, 6.207], [9.152, 0.267, 3.156], [10.545, 3.837, 7.559], [1.55, 6.462, 6.092], [9.357, 9.072, 9.253], [1.839, 3.352, 10.814], [6.914, 1.09, 1.365], [8.013, 8.247, 3.993], [1.857, 9.887, 2.611], [10.05, 8.372, 1.61], [6.581, 5.512, 4.606], [5.952, 6.553, 1.06], [4.358, 8.761, 0.299], [8.051, 7.172, 10.317], [10.367, 0.82, 7.657], [8.244, 2.094, 5.983], [3.357, 0.696, 5.187], [3.373, 5.64, 0.503], [3.887, 4.681, 8.513], [2.959, 0.704, 10.901], [7.726, 0.477, 8.394], [6.448, 2.655, 3.671], [9.959, 2.36, 1.752], [4.416, 2.784, 1.398], [1.805, 3.321, 5.919], [9.251, 5.503, 5.331], [6.248, 8.431, 8.981], [9.827, 6.719, 8.014], [6.645, 10.498, 4.226], [5.765, 9.498, 6.461], [0.826, 4.485, 2.519], [9.55, 10.844, 0.229], [0.032, 8.371, 4.589], [1.765, 1.857, 2.73], [7.449, 7.614, 6.816]], "Zn": [[6.724, 9.176, 2.706], [8.137, 6.361, 3.765], [9.543, 0.167, 9.29], [6.074, 10.545, 8.391], [0.106, 3.686, 0.705], [4.153, 7.358, 1.698], [5.784, 3.866, 9.081], [0.785, 2.201, 7.494], [0.085, 10.098, 6.046], [1.384, 3.55, 4.125], [9.467, 3.591, 5.967], [9.764, 4.122, 3.006], [5.022, 4.714, 1.199], [5.397, 1.498, 2.625], [7.579, 5.663, 6.339], [2.448, 5.365, 2.246], [3.476, 10.183, 1.302], [3.396, 2.206, 6.338], [1.0, 8.395, 1.207], [4.998, 6.71, 4.284], [0.176, 8.175, 8.779], [6.002, 2.081, 0.111], [10.574, 6.805, 5.838], [1.647, 4.834, 7.074], [9.657, 9.2, 3.342], [7.635, 1.272, 4.362]]}}, "run_times": ["melt and quench on the learned potential PET-MAD-S 1.6 (with VASP's single points, to correct its pressure), 6 runs (100 to 102 atoms): 2,246 to 3,717 s each on 16 vCPUs (AMD EPYC, Intel Xeon).", "r²SCAN+rVV10 relaxation in VASP, 6 runs (100 to 102 atoms): 715 to 2,881 s each on 16 vCPUs (AMD EPYC, Intel Xeon).", "r²SCAN response to a field in VASP, 4 runs (100 to 102 atoms): 1,491 to 2,045 s each on 16 vCPUs (AMD EPYC, Intel Xeon).", "r²SCAN+rVV10 force constants in VASP, 4 runs (100 to 102 atoms): 1,539 to 3,225 s each on 16 vCPUs (AMD EPYC, Intel Xeon).", "r²SCAN+rVV10 elastic constants in VASP, 6 runs (100 to 102 atoms): 2,167 to 4,191 s each on 16 vCPUs (AMD EPYC, Intel Xeon).", "HSE06 levels in VASP, 4 runs (100 to 102 atoms): 237 to 361 s each on 16 vCPUs (AMD EPYC, Intel Xeon).", "r²SCAN optical spectrum in VASP, 4 runs (100 to 102 atoms): 1,627 to 3,185 s each on 16 vCPUs (AMD EPYC, Intel Xeon)."]}